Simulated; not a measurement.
{"formula": "C6H10EuN3O11P2", "space_group": "C2/c", "property": "phonon spectrum", "method": {"name": "harmonic phonons by finite displacements in r²SCAN+rVV10", "program": "The DFT code for the forces and phonopy 4.13 for the interpolation, with our own scripts for the force constants and sums", "known_error": "In our tests of r²SCAN on magnetic insulators, mostly with a U, the highest optical frequency at Γ, without any longitudinal shift, was typically 1% from the measured one and at worst 35% (17 crystals), and the entropy, which lacks the spins' part, up to 22% too low (4)."}, "notes": ["The force constants are from frozen waves at 8 distinct wavevectors, on a superlattice that is at least 17 Å across.", "Its magnetic state has less symmetry than its space group, as has any distortion that comes with it, which can split modes, and where it makes two kinds of one named point, the softer is listed.", "The LO–TO splitting is from Born charges and ε∞ found by perturbation theory with PBEsol+U, on the crystal as relaxed in PBEsol+U, with a U of 8.8 eV on Eu, so the longitudinal modes and the highest frequency are less sure than the rest.", "The optical frequencies at Γ are without the shift of the longitudinal modes.", "The sums over the modes are given whether or not the crystal survives to each temperature, and leave out anharmonicity, thermal expansion and the spins' part.", "An instability between the calculated wavevectors could be missed, as could a weak one to a uniform strain.", "The Debye temperature is that of a Debye spectrum with the same mean frequency, and can lie far from the usual one, which rests on the sound waves.", "The dispersion's lines are in the reciprocal axes of the conventional cell, and run from Γ up to the wave that doubles the primitive cell. A point with * is interpolated, which is least sure for the lowest branches, and can make a real mode imaginary. At ζ = 0 the longitudinal modes have their shift for that direction. The moments make some equivalent directions unlike. Each line is only one of those, and its indices don't say which. Only the lowest and the highest modes are listed, and … stands for the rest.", "Wavevectors q are in the reciprocal axes of the conventional cell.", "The remaining notes are on the crystal's structure and ground state.", "r²SCAN puts Eu's filled 4f levels too high, which narrows the gap of a compound of divalent Eu or closes it, and its volume can be 5% too small. It also binds trivalent Eu too weakly, by about 0.6 eV for each Eu atom beyond its usual error, in our test against measurement.", "Beside the open 4f shell of trivalent Ce, Eu or Yb, the gap in r²SCAN+rVV10 usually opens at the 4f levels, and was 4 to 8 times too narrow in our tests on five oxides.", "r²SCAN+rVV10 can choose the wrong magnetic order, or give one to a crystal that really has none."], "caution": "The crystal's structure or ground state is in some doubt; see the notes after the results.", "values": {"has_imaginary_modes": false, "highest_frequency_cm-1": 3407, "optical_frequencies_at_gamma_cm-1": [52, 56, 56, 59, 69, 70, 75, 79, 95, 98, 100, 106, 111, 113, 115, 117, 123, 124, 125, 133, 133, 135, 135, 138, 141, 147, 151, 155, 160, 161, 170, 171, 174, 175, 182, 187, 190, 193, 199, 200, 206, 213, 218, 234, 235, 252, 262, 265, 269, 270, 280, 282, 290, 308, 312, 318, 318, 364, 367, 381, 387, 414, 420, 430, 434, 448, 451, 458, 459, 462, 464, 470, 473, 510, 512, 522, 526, 555, 557, 582, 587, 604, 607, 629, 632, 643, 648, 658, 658, 718, 719, 737, 738, 745, 746, 746, 748, 762, 764, 788, 789, 816, 819, 825, 825, 851, 853, 892, 894, 917, 919, 922, 923, 997, 999, 1000, 1002, 1066, 1068, 1069, 1070, 1070, 1071, 1079, 1087, 1088, 1096, 1138, 1140, 1141, 1161, 1163, 1165, 1177, 1180, 1194, 1205, 1211, 1241, 1267, 1269, 1272, 1273, 1285, 1288, 1297, 1302, 1302, 1306, 1313, 1315, 1351, 1357, 1365, 1365, 1370, 1371, 1428, 1430, 1430, 1431, 1452, 1462, 1464, 1467, 1471, 1481, 1522, 1529, 1569, 1571, 1663, 1665, 1670, 1681, 3016, 3018, 3023, 3026, 3052, 3053, 3053, 3054, 3055, 3055, 3063, 3063, 3114, 3114, 3115, 3115, 3365, 3366, 3392, 3394], "highest_longitudinal_frequency_at_gamma_cm-1": 3407, "frequencies_at_zone_boundary_cm-1": {"q = (1, 0, 0)": [29, 32, 40, 41, 52, 54, 58, 71, 72, 74, 86, 87, 87, 100, 103, 107, 114, 116, 117, 118, 123, 126, 128, 135, 136, 137, 142, 151, 154, 155, 160, 167, 170, 171, 171, 173, 181, 181, 185, 189, 193, 196, 201, 210, 220, 223, 232, 233, 253, 261, 269, 270, 276, 278, 282, 283, 313, 314, 316, 317, 364, 368, 381, 384, 420, 424, 426, 429, 449, 451, 456, 463, 463, 464, 468, 474, 511, 512, 526, 529, 554, 554, 581, 586, 603, 613, 629, 633, 642, 644, 658, 662, 719, 719, 738, 738, 745, 746, 747, 748, 761, 764, 788, 789, 816, 818, 825, 827, 851, 852, 893, 894, 916, 916, 925, 928, 996, 999, 1000, 1003, 1068, 1069, 1069, 1070, 1071, 1074, 1074, 1087, 1088, 1110, 1137, 1141, 1145, 1153, 1164, 1177, 1178, 1179, 1194, 1199, 1210, 1242, 1268, 1269, 1269, 1274, 1286, 1287, 1298, 1302, 1304, 1305, 1312, 1314, 1354, 1358, 1365, 1370, 1371, 1374, 1429, 1430, 1430, 1430, 1454, 1462, 1464, 1471, 1479, 1484, 1522, 1527, 1569, 1571, 1663, 1666, 1678, 1697, 3016, 3018, 3024, 3025, 3052, 3053, 3053, 3054, 3055, 3055, 3063, 3063, 3114, 3114, 3115, 3115, 3368, 3370, 3393, 3403], "q = (1/2, 1/2, 0)": [30, 44, 44, 51, 60, 63, 65, 68, 73, 76, 80, 89, 92, 93, 101, 104, 104, 110, 113, 120, 120, 129, 131, 133, 135, 140, 140, 146, 153, 154, 158, 161, 166, 169, 174, 176, 180, 184, 186, 191, 193, 199, 203, 203, 218, 219, 234, 238, 259, 262, 267, 267, 272, 278, 281, 286, 313, 313, 316, 316, 363, 367, 383, 384, 420, 423, 426, 432, 450, 451, 457, 462, 463, 468, 469, 470, 511, 511, 527, 527, 555, 555, 584, 585, 607, 608, 630, 632, 646, 646, 657, 660, 719, 719, 738, 738, 746, 746, 747, 747, 762, 764, 788, 789, 817, 818, 825, 826, 851, 852, 893, 894, 917, 919, 924, 926, 997, 998, 1001, 1002, 1068, 1069, 1070, 1070, 1071, 1075, 1082, 1087, 1088, 1100, 1139, 1140, 1144, 1153, 1164, 1170, 1178, 1181, 1196, 1202, 1209, 1245, 1267, 1268, 1272, 1273, 1286, 1286, 1299, 1301, 1304, 1305, 1312, 1314, 1354, 1355, 1366, 1368, 1370, 1371, 1428, 1430, 1430, 1432, 1455, 1458, 1464, 1473, 1476, 1486, 1523, 1526, 1569, 1570, 1666, 1669, 1679, 1686, 3016, 3018, 3024, 3025, 3052, 3053, 3053, 3054, 3055, 3055, 3063, 3063, 3114, 3114, 3115, 3115, 3368, 3368, 3394, 3400], "q = (0, 0, 1/2)": [34, 35, 43, 44, 48, 49, 73, 74, 74, 77, 81, 81, 89, 90, 103, 108, 108, 111, 122, 123, 124, 125, 132, 133, 137, 138, 145, 145, 151, 151, 160, 162, 168, 169, 171, 172, 177, 179, 191, 193, 195, 196, 207, 209, 213, 213, 233, 233, 255, 256, 263, 263, 277, 279, 286, 286, 312, 315, 316, 318, 363, 366, 383, 385, 424, 424, 428, 428, 449, 450, 460, 460, 465, 466, 470, 470, 510, 510, 526, 526, 555, 556, 584, 584, 606, 607, 633, 634, 641, 651, 655, 663, 719, 719, 737, 738, 746, 746, 747, 747, 762, 763, 788, 788, 818, 818, 826, 827, 850, 851, 894, 894, 917, 920, 920, 923, 998, 998, 1001, 1002, 1068, 1069, 1070, 1070, 1076, 1076, 1084, 1085, 1089, 1089, 1138, 1140, 1154, 1157, 1172, 1172, 1179, 1180, 1200, 1202, 1230, 1232, 1268, 1269, 1272, 1273, 1287, 1287, 1299, 1299, 1302, 1304, 1318, 1319, 1355, 1356, 1365, 1365, 1369, 1370, 1428, 1428, 1431, 1432, 1455, 1458, 1463, 1467, 1477, 1478, 1530, 1530, 1569, 1570, 1664, 1665, 1676, 1676, 3016, 3018, 3023, 3026, 3052, 3053, 3053, 3054, 3055, 3055, 3063, 3063, 3114, 3114, 3115, 3115, 3365, 3366, 3393, 3394], "q = (1, 0, 1/2)": [39, 42, 48, 51, 55, 56, 68, 68, 74, 74, 80, 81, 92, 93, 97, 98, 113, 115, 119, 121, 125, 127, 131, 133, 136, 138, 145, 146, 154, 155, 163, 164, 165, 167, 177, 177, 183, 185, 188, 189, 195, 195, 204, 206, 221, 221, 231, 232, 259, 259, 261, 261, 276, 277, 284, 284, 312, 315, 316, 316, 363, 366, 384, 387, 416, 416, 432, 432, 451, 451, 460, 461, 461, 462, 470, 472, 513, 513, 523, 524, 556, 557, 586, 586, 606, 607, 632, 634, 640, 643, 658, 661, 719, 719, 738, 738, 746, 746, 747, 747, 762, 764, 787, 788, 817, 817, 826, 827, 850, 851, 894, 894, 916, 916, 926, 926, 997, 998, 1001, 1002, 1068, 1068, 1070, 1070, 1073, 1074, 1083, 1084, 1087, 1088, 1142, 1144, 1156, 1159, 1163, 1164, 1180, 1180, 1196, 1199, 1224, 1225, 1266, 1267, 1272, 1274, 1287, 1287, 1300, 1300, 1300, 1302, 1318, 1319, 1354, 1355, 1369, 1369, 1370, 1370, 1429, 1430, 1430, 1431, 1456, 1457, 1470, 1472, 1476, 1478, 1524, 1526, 1570, 1570, 1665, 1665, 1689, 1689, 3016, 3018, 3024, 3025, 3052, 3053, 3053, 3054, 3055, 3055, 3063, 3063, 3114, 3114, 3115, 3115, 3366, 3373, 3395, 3401], "q = (1/2, 1/2, 1/2)": [39, 41, 55, 56, 62, 62, 64, 73, 73, 78, 79, 84, 86, 91, 98, 98, 107, 108, 115, 120, 124, 129, 131, 133, 137, 143, 145, 148, 151, 158, 159, 162, 163, 168, 173, 175, 182, 185, 186, 191, 193, 194, 203, 207, 218, 218, 234, 235, 258, 261, 261, 265, 274, 279, 282, 287, 313, 313, 316, 318, 363, 367, 381, 388, 415, 425, 426, 433, 447, 453, 459, 461, 462, 466, 469, 474, 510, 513, 523, 526, 555, 557, 585, 587, 605, 608, 633, 634, 640, 647, 654, 664, 719, 719, 738, 738, 746, 746, 747, 747, 762, 764, 788, 788, 817, 819, 825, 828, 850, 851, 893, 895, 918, 920, 923, 923, 997, 999, 1000, 1003, 1068, 1069, 1069, 1072, 1072, 1074, 1079, 1087, 1088, 1092, 1139, 1143, 1153, 1159, 1165, 1170, 1179, 1181, 1200, 1200, 1221, 1228, 1267, 1269, 1270, 1274, 1286, 1288, 1297, 1300, 1300, 1304, 1318, 1319, 1353, 1357, 1366, 1368, 1369, 1370, 1428, 1430, 1430, 1432, 1453, 1463, 1464, 1472, 1473, 1481, 1526, 1528, 1569, 1570, 1666, 1668, 1680, 1681, 3016, 3018, 3023, 3025, 3052, 3053, 3053, 3054, 3055, 3055, 3063, 3063, 3114, 3114, 3115, 3115, 3368, 3371, 3392, 3397]}, "dispersion_cm-1": {"(ζ, 0, 0)": {"ζ = 0": [0, 0, 0, 52, 56, 57, 59, 69, 70, 75, 80, 95, 98, 100, 106, 112, 115, "…", 3115, 3365, 3384, 3392, 3406], "ζ = 1/2*": [19, 34, 43, 54, 55, 60, 61, 66, 67, 69, 81, 85, 88, 93, 103, "…", 3115, 3366, 3377, 3393, 3405], "ζ = 1": [29, 32, 40, 41, 52, 54, 58, 71, 71, 74, 86, 87, 87, 100, 103, "…", 3115, 3368, 3370, 3393, 3403]}, "(0, ζ, 0)": {"ζ = 0": [0, 0, 0, 52, 56, 57, 59, 69, 70, 75, 79, 96, 98, 100, 106, 112, 115, "…", 3115, 3365, 3366, 3392, 3395], "ζ = 1/2*": [19, 33, 45, 46, 51, 64, 69, 73, 74, 77, 81, 88, 93, 95, 102, "…", 3115, 3366, 3369, 3392, 3399], "ζ = 1": [29, 32, 40, 41, 52, 54, 58, 71, 71, 74, 86, 87, 87, 100, 103, "…", 3115, 3368, 3370, 3393, 3403]}, "(0, 0, ζ)": {"ζ = 0": [0, 0, 0, 52, 56, 57, 59, 69, 70, 75, 79, 95, 98, 100, 106, 112, 114, "…", 3115, 3365, 3366, 3392, 3394], "ζ = 1/4*": [19, 25, 41, 45, 52, 53, 60, 68, 73, 79, 79, 85, 94, 102, 105, "…", 3115, 3365, 3366, 3392, 3394], "ζ = 1/2": [34, 35, 43, 44, 48, 49, 73, 74, 74, 77, 81, 81, 89, 90, 103, "…", 3115, 3365, 3366, 3393, 3394]}}, "density_of_states": {"bin_width_cm-1": 200, "percent_of_modes": [21, 11, 10, 10, 7, 11, 11, 7, 2, 0, 0, 0, 0, 0, 0, 8, 2, 0]}, "mean_frequency_cm-1": 950, "mean_frequency_by_element_cm-1": {"Eu": 136, "C": 888, "P": 610, "O": 482, "N": 857, "H": 1680}, "debye_temperature_of_the_mean_frequency_K": 1823, "widest_gap_cm-1": 1316, "branch_groups": [{"branches": 46, "range_cm-1": [0, 223], "kinetic_energy_percent": {"O": 57, "C": 13, "Eu": 12}}, {"branches": 2, "range_cm-1": [230, 241], "kinetic_energy_percent": {"O": 78}}, {"branches": 8, "range_cm-1": [252, 290], "kinetic_energy_percent": {"O": 66}}, {"branches": 4, "range_cm-1": [308, 319], "kinetic_energy_percent": {"N": 41, "O": 41}}, {"branches": 2, "range_cm-1": [362, 369], "kinetic_energy_percent": {"H": 41, "C": 35, "O": 21}}, {"branches": 2, "range_cm-1": [380, 388], "kinetic_energy_percent": {"H": 38, "O": 31, "C": 29}}, {"branches": 4, "range_cm-1": [414, 434], "kinetic_energy_percent": {"O": 68, "C": 11}}, {"branches": 8, "range_cm-1": [447, 474], "kinetic_energy_percent": {"O": 60, "P": 15, "C": 11}}, {"branches": 2, "range_cm-1": [509, 514], "kinetic_energy_percent": {"O": 48, "C": 32, "N": 14}}, {"branches": 2, "range_cm-1": [522, 532], "kinetic_energy_percent": {"O": 39, "P": 28, "C": 22}}, {"branches": 2, "range_cm-1": [554, 557], "kinetic_energy_percent": {"C": 47, "O": 21, "H": 13, "P": 12}}, {"branches": 2, "range_cm-1": [581, 588], "kinetic_energy_percent": {"C": 44, "O": 16, "H": 15, "N": 12, "P": 12}}, {"branches": 2, "range_cm-1": [603, 613], "kinetic_energy_percent": {"C": 41, "N": 19, "H": 17, "O": 13}}, {"branches": 6, "range_cm-1": [629, 665], "kinetic_energy_percent": {"H": 65, "C": 17, "O": 14}}, {"branches": 2, "range_cm-1": [718, 719], "kinetic_energy_percent": {"O": 93}}, {"branches": 2, "range_cm-1": [737, 738], "kinetic_energy_percent": {"O": 90}}, {"branches": 4, "range_cm-1": [745, 748], "kinetic_energy_percent": {"C": 62, "O": 15, "H": 10}}, {"branches": 2, "range_cm-1": [761, 764], "kinetic_energy_percent": {"C": 52, "H": 16, "O": 15, "P": 15}}, {"branches": 2, "range_cm-1": [787, 789], "kinetic_energy_percent": {"C": 54, "H": 19, "O": 18}}, {"branches": 4, "range_cm-1": [816, 828], "kinetic_energy_percent": {"N": 38, "H": 23, "C": 21, "O": 16}}, {"branches": 2, "range_cm-1": [850, 853], "kinetic_energy_percent": {"H": 45, "C": 41, "O": 11}}, {"branches": 2, "range_cm-1": [892, 897], "kinetic_energy_percent": {"C": 47, "O": 27, "H": 21}}, {"branches": 4, "range_cm-1": [916, 930], "kinetic_energy_percent": {"O": 55, "P": 32}}, {"branches": 4, "range_cm-1": [996, 1003], "kinetic_energy_percent": {"C": 48, "H": 47}}, {"branches": 10, "range_cm-1": [1066, 1110], "kinetic_energy_percent": {"O": 48, "C": 19, "H": 13, "N": 11}}, {"branches": 8, "range_cm-1": [1137, 1185], "kinetic_energy_percent": {"H": 46, "O": 21, "N": 15, "P": 11}}, {"branches": 4, "range_cm-1": [1194, 1251], "kinetic_energy_percent": {"H": 40, "O": 26, "P": 25}}, {"branches": 4, "range_cm-1": [1266, 1274], "kinetic_energy_percent": {"H": 80, "C": 14}}, {"branches": 2, "range_cm-1": [1285, 1289], "kinetic_energy_percent": {"H": 72, "C": 17}}, {"branches": 4, "range_cm-1": [1297, 1306], "kinetic_energy_percent": {"H": 70, "C": 19}}, {"branches": 2, "range_cm-1": [1312, 1319], "kinetic_energy_percent": {"H": 59, "C": 23, "N": 16}}, {"branches": 2, "range_cm-1": [1351, 1358], "kinetic_energy_percent": {"N": 66, "O": 26}}, {"branches": 4, "range_cm-1": [1365, 1377], "kinetic_energy_percent": {"H": 43, "C": 38, "N": 13}}, {"branches": 4, "range_cm-1": [1428, 1433], "kinetic_energy_percent": {"H": 90}}, {"branches": 6, "range_cm-1": [1452, 1496], "kinetic_energy_percent": {"H": 60, "N": 23}}, {"branches": 2, "range_cm-1": [1522, 1530], "kinetic_energy_percent": {"C": 42, "N": 34, "O": 13, "H": 11}}, {"branches": 2, "range_cm-1": [1569, 1571], "kinetic_energy_percent": {"C": 42, "N": 27, "H": 23}}, {"branches": 4, "range_cm-1": [1662, 1700], "kinetic_energy_percent": {"C": 62, "O": 20, "N": 12}}, {"branches": 4, "range_cm-1": [3016, 3026], "kinetic_energy_percent": {"H": 95}}, {"branches": 6, "range_cm-1": [3052, 3055], "kinetic_energy_percent": {"H": 93}}, {"branches": 2, "range_cm-1": [3063, 3064], "kinetic_energy_percent": {"H": 91}}, {"branches": 4, "range_cm-1": [3114, 3115], "kinetic_energy_percent": {"H": 91}}, {"branches": 2, "range_cm-1": [3365, 3385], "kinetic_energy_percent": {"H": 94}}, {"branches": 2, "range_cm-1": [3392, 3407], "kinetic_energy_percent": {"H": 94}}], "zero_point_energy_meV_per_atom": 176.7, "vibrational_free_energy_meV_per_atom": {"50 K": 176, "100 K": 175, "200 K": 169, "298 K": 158, "600 K": 103, "1000 K": -11}, "vibrational_entropy_J_per_K_mol_atoms": {"50 K": 1.3, "100 K": 3.9, "200 K": 8.5, "298 K": 12.5, "600 K": 22.3, "1000 K": 32.0}, "isochoric_heat_capacity_J_per_K_mol_atoms": {"50 K": 2.4, "100 K": 5.1, "200 K": 8.5, "298 K": 11.3, "600 K": 17.1, "1000 K": 20.5}, "isochoric_specific_heat_at_298_K_J_per_g_K": 0.723, "mean_on_site_force_constant_N_per_m": {"Eu": 225, "C": 831, "P": 976, "O": 399, "N": 830, "H": 230}, "rms_displacement_along_one_axis_at_298_K_Å": {"Eu": 0.097, "C": 0.129, "P": 0.108, "O": 0.156, "N": 0.131, "H": 0.21}, "rms_displacement_along_one_axis_at_0_K_Å": {"Eu": 0.035, "C": 0.062, "P": 0.047, "O": 0.072, "N": 0.06, "H": 0.139}, "rms_displacement_by_axis_at_298_K_Å": {"Eu": {"a": 0.091, "b": 0.112, "c": 0.082}, "C": {"a": 0.123, "b": 0.149, "c": 0.106}, "P": {"a": 0.112, "b": 0.116, "c": 0.099}, "O": {"a": 0.15, "b": 0.155, "c": 0.168}, "N": {"a": 0.124, "b": 0.13, "c": 0.135}, "H": {"a": 0.199, "b": 0.24, "c": 0.183}}}, "structure": {"cell": {"a": 13.621, "b": 10.702, "c": 9.959, "beta": 108.31}, "sites": [["Eu", "4e", 0, 0.1346, 0.25], ["C", "8f", 0.1416, 0.2377, 0.9236], ["C", "8f", 0.1796, 0.2555, 0.697], ["C", "8f", 0.1815, 0.2365, 0.0815], ["P", "8f", 0.1549, 0.0999, 0.6197], ["O", "4e", 0, 0.5371, 0.25], ["O", "8f", 0.0649, 0.3609, 0.3462], ["O", "8f", 0.0772, 0.0354, 0.6741], ["O", "8f", 0.1166, 0.2244, 0.1447], ["O", "8f", 0.1294, 0.1144, 0.4618], ["O", "8f", 0.2386, 0.4723, 0.3188], ["N", "4e", 0, 0.4223, 0.25], ["N", "8f", 0.2182, 0.2507, 0.8511], ["H", "8f", 0.0871, 0.3157, 0.8932], ["H", "8f", 0.0976, 0.1513, 0.89], ["H", "8f", 0.1084, 0.3103, 0.6644], ["H", "8f", 0.1822, 0.4353, 0.3476], ["H", "8f", 0.2364, 0.3027, 0.6583]], "relaxed_in": "r²SCAN+rVV10", "starting_structure": "a measured one from the Crystallography Open Database"}, "ground_state": {"method": "r²SCAN+rVV10", "program": "dft", "energy_above_hull_meV_per_atom": 301, "magnetic_order": "antiferromagnetic"}, "notes_on_the_results": {"notes": ["The zone's boundary is listed only where a wave doubles the cell. The softest mode there has 58% of its kinetic energy on O, 13% on C and 13% on N.", "The forces are those of its calculated antiferromagnetic order at 0 K.", "The remaining notes are on the crystal's structure and ground state.", "Its Eu has a moment of about 6 μB, which marks it as trivalent, or nearly so. The real trivalent ion has no moment in its ground state, since its orbital moment, which is left out here, cancels its spin. r²SCAN+rVV10 also puts its one empty majority-spin 4f level at or just above the Fermi level, which closes any real gap or makes it far too narrow.", "In its magnetic order, a distortion strains the crystal by up to 0.6% and shifts atoms by up to 0.05 Å, which is averaged out in the structure that is given."]}, "run_times": {"this_property": ["r²SCAN+rVV10 single point, 298 runs (132 atoms, 48 k-points, spin-polarised): 2.2 to 15 min each on 16 vCPUs, summing to 34 h.", "r²SCAN+rVV10 single point, 594 runs (264 atoms, 24 k-points, spin-polarised): 2.8 to 15 min each on 32 vCPUs, summing to 75 h.", "PBEsol+U single point, 3 runs (132 atoms, spin-polarised): from 38 s (12 k-points) to 5.1 min (40 k-points) on 16 vCPUs, summing to 6.6 min.", "PBEsol+U search for the lowest filling of the orbitals (132 atoms, 2 k-points, spin-polarised, light settings): 13 min on 16 vCPUs (Intel Xeon).", "PBEsol+U relaxation (132 atoms, 12 k-points, spin-polarised, 9 steps): 4.3 min on 16 vCPUs (Intel Xeon).", "PBEsol+U single point with band energies, 2 runs (132 atoms, 40 k-points, spin-polarised): 4.7 min (bands at 48 k-points) and 9.7 min (bands at 46 k-points) on 16 vCPUs (Intel Xeon).", "PBEsol+U DFPT permittivity and Born charges with their ground state (132 atoms, 12 k-points, 16-point k-mesh for the field's response in a reduced basis, spin-polarised): 44 min on 32 vCPUs (Intel Xeon).", "phonopy, phonon spectrum and thermal properties from given force constants (66 atoms): 89 s on 4 vCPUs (Intel Xeon).", "phonopy, phonon density of states from given force constants (66 atoms): 6 s on 4 vCPUs (Intel Xeon).", "phonopy, phonon dispersion from given force constants (66 atoms): 5 s on 4 vCPUs (Intel Xeon).", "Together these used 2997 vCPU-hours."]}}